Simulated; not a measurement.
{"formula": "Sr2MnRh4Sn3", "space_group": "P-4m2", "property": "plasma frequency and Fermi velocity", "method": {"name": "r²SCAN", "program": "The DFT code and BoltzTraP2 26.3.1", "known_error": "In our tests on 28 metals, its plasma frequencies missed the measured ones by 13% in the median and were mostly too high, most of all in the magnets Fe and FeSn, at 1.7 and 2.6 times the measured."}, "notes": ["BoltzTraP2 interpolated the bands from 324 irreducible k-points. The sums over the Fermi surface are at 300 K, without spin–orbit coupling. The plasma frequency is Drude's, unscreened. All electrons are taken to have one mean free path λ, which isn't calculated. Correlations that make electrons heavier are left out.", "These are the figures of the magnetic order that is given, and can change much with that order.", "The remaining notes are on the crystal's structure and ground state.", "r²SCAN can give a metal moments that are too large, or that the real one lacks, and can choose the wrong order."], "structure": {"cell": {"a": 4.455, "c": 10.842}, "sites": [["Sr", "2g", 0, 0.5, 0.2512], ["Mn", "1a", 0, 0, 0], ["Rh", "1c", 0.5, 0.5, 0.5], ["Rh", "1d", 0, 0, 0.5], ["Rh", "2g", 0, 0.5, 0.8725], ["Sn", "1b", 0.5, 0.5, 0], ["Sn", "2g", 0, 0.5, 0.6274]], "relaxed_in": "r²SCAN", "starting_structure": "a calculated one from the Alexandria database"}, "values": {"plasma_frequency_eV": 2.72, "rms_fermi_velocity_1e5_m_per_s": 3.84, "resistivity_times_mean_free_path_1e-16_ohm_m2": 27.6, "lowest_plasma_frequency_eV": 2.69, "highest_plasma_frequency_eV": 2.73, "resistivity_times_mean_free_path_along_best_axis_1e-16_ohm_m2": 27.1, "resistivity_times_mean_free_path_along_worst_axis_1e-16_ohm_m2": 28.6}, "ground_state": {"method": "r²SCAN", "program": "dft", "energy_above_hull_meV_per_atom": 28, "magnetic_order": "antiferromagnetic"}, "notes_on_the_results": {"notes": ["The plasma frequency is 2.73 eV in the ab plane and 2.69 along c, with a root mean square of 2.72. On their own k-mesh, these sums have 0.41 states per eV and atom at the Fermi level.", "The resistivity times λ is 27.1 × 10⁻¹⁶ Ω m² in the ab plane and 28.6 along c, with a harmonic mean of 27.6."]}, "run_times": {"this_property": ["r²SCAN single point with band energies, 7 runs (20 atoms, 192 k-points, spin-polarised): from 59 s (bands at 30 k-points) to 7.1 min (bands at 320 k-points) on 16 vCPUs (AMD EPYC), summing to 27 min.", "BoltzTraP2, band interpolation and Boltzmann transport, 4 runs (20 atoms): from 3 s (14 bands, 30 irreducible k-points) to 5 s (16 bands, 324 irreducible k-points) on 4 vCPUs (AMD EPYC), summing to 17 s.", "Together these used 7.2 vCPU-hours."]}}